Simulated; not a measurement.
{"material": "amorphous SiO₂/largely crystalline HfO₂ with an oxide layer of 75% Li and 25% Sc", "family": "dipole layers between amorphous silica and largely crystalline hafnia", "design": {"dopant": "Li", "codopant": "Sc", "share": 25}, "added_cations_1e14_per_cm2": {"Li": 5.44, "Sc": 1.81}, "method": "Learned potentials made this structure. NEP89 quenched the two films, and PET-MAD relaxed them, and then, with every mass set to 25 u, melted the middle of the stack at 5000 K, held it at 3200 K for 4.5 ps, cooled it to 1400 K in 9 ps and then to 100 K, and relaxed it. r²SCAN at 500 eV (PAW, Γ point, dipole correction) then relaxed it for up to 12 steps, towards 0.12 eV/Å. Atoms tagged 0 stayed where the potentials put them, and those tagged 2 moved as one body. The undoped stacks' and crystalline oxides' values were calculated beforehand in the DFT code, with the same PAW files. A threshold shift is the vacuum step of a blank, which is the same stack with a layer of HfO₂, less this stack's.", "check_against_measurements": "This method missed its check: for six elements, differences between mean shifts were 0.32 V off, where 0.25 was allowed and predicting no change gives 0.44. That supports a large change's direction, and not its size. The other quantities are unchecked. No measured shift was compared for Li. Measured with Sc alone, in other stacks: −0.05 V for a whole film of its oxide, with fixed charge taken out (Adachi et al., ECS Transactions 11(4), 157, 2007).", "limits": "There is no silicon channel, gate metal or fixed charge, and the layer was put at the interface by hand. The potentials have no explicit long-range electrostatics. PET-MAD's energies favour large dipoles more than r²SCAN's do, so it probably exaggerates differences between layers. The slab's free faces can set its gap. The melt's height is fixed by an assumed volume for each oxide, which the added thickness mostly repeats.", "note": "This is one small glass. Its step scatters from glass to glass by 0.6 to 1.2 V, depending on the layer, so only the mean of many is a prediction. A state's shares are as the DFT code divides it among the atoms, and another division would give other shares.", "zero_of_the_shifts": "The blank only adds HfO₂ to HfO₂, which should shift nothing, yet its vacuum step lies 0.26 ± 0.05 V from that of the stack with no layer, for an unknown cause. So the zero of these shifts is unsure by about that much, and those from the blank were mostly more negative than the measured ones.", "threshold_shift_of_all_cells_V": {"mean": -0.676, "standard_error": 0.066, "cells": 127, "mean_from_the_stack_with_no_layer": -0.414}, "r2SCAN": {"vacuum_step_hafnia_less_silica_eV": -0.867, "slab_gap_eV": 4.411, "highest_filled_state_shares": {"Si": 0.0, "O": 0.93, "Hf": 0.05, "Li": 0.02, "Sc": 0.0}, "lowest_empty_state_shares": {"Si": 0.0, "O": 0.39, "Hf": 0.61, "Li": 0.0, "Sc": 0.0}, "threshold_shift_V": -0.677, "largest_force_left_eV_per_angstrom": 0.085, "dopants": {"Li": {"effective_coordination_number": 2.83, "oxygen_bond_angstrom": 1.936, "share_of_its_oxygens_on_Si": 0.36, "share_of_its_oxygens_on_Hf": 0.64}, "Sc": {"effective_coordination_number": 4.39, "oxygen_bond_angstrom": 2.047, "share_of_its_oxygens_on_Si": 0.5, "share_of_its_oxygens_on_Hf": 0.5}}, "Si_O_Si_bridges": 46, "oxygens_on_one_Si": 4, "O_O_bonds": 0}, "structure_from_the_learned_potentials": {"cell_angstrom": [10.5, 10.5, 28.0], "elements": "Si O Si Si Si O O O O Si O O Si O O O O O Si O O Si O O Si Si O Si O Si O O O O Si O O Si O Si O O O Si Si O Si Si Si O Si O O O Si O O O O O O O O Si O O O O O Si O O Hf O Hf O O O O O O Hf O O O Hf Hf O Hf O O Hf Hf Hf O O Hf O Hf O O Hf Hf Hf O Hf O O O Hf O O Hf Hf Hf O O O O O O Hf O O Hf O O O O O O O O O O Hf O O Hf Hf O O O O O Li Li O O Sc O Sc O Li O Li Li Li", "tags": "00001001110001000001110011011001110110111000011011000011100110111100100022121212221221212222211121112112212222112212212112211122222111111211111111111111111111", "positions_angstrom": [[8.664, 9.329, 6.464], [10.185, 8.838, 6.403], [7.684, 6.596, 6.317], [7.259, 2.282, 8.743], [7.85, 8.65, 11.829], [2.057, 10.131, 6.385], [5.978, 1.662, 7.95], [2.523, 5.282, 11.362], [3.894, 7.048, 12.647], [2.828, 2.377, 9.307], [9.453, 3.037, 5.471], [3.985, 9.291, 7.861], [4.941, 5.082, 6.491], [10.064, 10.22, 9.739], [10.035, 4.465, 7.72], [1.264, 8.725, 8.449], [8.048, 9.364, 7.984], [1.68, 3.224, 8.517], [7.469, 8.053, 8.784], [3.757, 10.407, 12.465], [3.629, 7.41, 9.961], [2.44, 0.426, 11.64], [6.226, 5.941, 5.974], [8.746, 0.332, 5.854], [5.255, 4.407, 9.448], [3.8, 6.335, 11.223], [8.416, 2.32, 7.628], [9.067, 0.637, 10.611], [4.158, 3.232, 9.525], [5.539, 1.998, 6.404], [4.389, 0.881, 6.133], [0.089, 5.817, 12.497], [0.245, 7.899, 10.861], [7.787, 1.258, 9.876], [3.386, 0.126, 7.175], [2.516, 1.819, 10.813], [0.352, 4.74, 10.156], [2.026, 5.938, 6.338], [8.52, 10.187, 11.854], [5.296, 10.088, 11.836], [6.739, 3.696, 9.382], [6.88, 1.986, 5.481], [7.811, 8.13, 5.716], [4.512, 8.522, 9.162], [0.859, 4.606, 8.634], [9.912, 1.857, 11.236], [0.188, 1.976, 12.665], [1.22, 8.806, 6.828], [1.001, 4.808, 11.631], [5.065, 5.388, 10.731], [9.922, 4.499, 6.091], [8.8, 5.603, 5.695], [1.813, 5.718, 7.939], [5.887, 7.891, 8.643], [10.449, 7.439, 12.416], [0.953, 3.44, 12.571], [6.314, 8.827, 12.333], [4.932, 5.23, 8.094], [3.539, 5.602, 5.872], [2.021, 9.754, 10.648], [1.254, 0.704, 12.743], [0.9, 5.006, 5.574], [4.954, 9.699, 10.284], [0.746, 9.11, 9.911], [7.91, 8.097, 10.318], [8.864, 7.771, 12.72], [4.967, 3.49, 6.18], [1.839, 7.519, 6.085], [0.974, 8.031, 13.484], [8.409, 1.913, 6.057], [7.998, 6.759, 7.932], [3.024, 1.074, 8.418], [6.309, 5.475, 21.004], [7.421, 3.725, 20.713], [4.66, 0.074, 18.441], [10.142, 0.222, 20.516], [9.582, 1.781, 13.814], [7.751, 1.976, 22.527], [0.899, 5.435, 18.86], [4.942, 1.972, 22.479], [10.141, 3.718, 20.511], [3.645, 0.222, 22.102], [2.726, 9.234, 15.112], [2.172, 0.221, 20.71], [7.422, 0.227, 20.714], [2.213, 8.992, 17.03], [1.057, 1.972, 20.992], [3.609, 5.648, 18.557], [1.059, 8.972, 20.995], [2.5, 8.973, 22.525], [2.5, 1.975, 22.518], [8.897, 3.722, 22.1], [1.059, 5.471, 20.994], [10.035, 3.726, 18.261], [10.051, 1.961, 16.92], [7.982, 9.873, 15.138], [6.31, 8.976, 21.002], [9.002, 8.712, 17.851], [10.224, 7.232, 18.435], [6.097, 5.496, 18.856], [4.893, 0.225, 20.519], [4.887, 7.228, 18.244], [2.22, 5.492, 17.025], [8.896, 0.224, 22.102], [7.753, 5.473, 22.529], [1.672, 2.024, 16.733], [10.194, 1.973, 22.472], [4.943, 5.474, 22.478], [2.171, 7.222, 20.711], [6.306, 1.975, 21.003], [5.762, 0.171, 16.758], [2.237, 5.504, 14.963], [3.645, 7.221, 22.103], [3.643, 3.722, 22.102], [10.054, 0.226, 18.254], [10.14, 7.221, 20.512], [4.943, 8.972, 22.475], [0.983, 7.236, 16.868], [2.5, 5.472, 22.524], [0.621, 10.304, 16.536], [5.596, 1.986, 18.756], [8.899, 7.222, 22.103], [7.753, 8.978, 22.529], [0.735, 1.974, 18.925], [4.691, 3.924, 18.439], [2.222, 1.997, 14.92], [4.892, 7.223, 20.519], [10.195, 5.47, 22.468], [4.892, 3.722, 20.52], [2.172, 3.724, 20.707], [10.195, 8.968, 22.471], [6.504, 7.258, 16.837], [0.858, 9.051, 18.867], [6.107, 9.002, 18.809], [2.969, 0.551, 17.472], [7.306, 9.222, 16.908], [0.665, 4.14, 16.633], [7.421, 7.226, 20.719], [6.912, 2.01, 17.008], [7.385, 5.301, 16.949], [8.096, 0.528, 17.831], [7.264, 2.114, 15.091], [8.093, 3.409, 17.872], [3.567, 7.194, 16.558], [3.604, 8.823, 18.533], [9.655, 0.788, 15.529], [2.264, 3.733, 14.25], [6.1, 0.846, 12.403], [5.832, 3.869, 16.782], [7.601, 0.743, 13.755], [3.032, 3.467, 17.401], [2.832, 7.315, 14.338], [8.469, 5.065, 15.398], [3.328, 0.473, 14.532], [8.977, 5.718, 18.113], [8.61, 3.358, 14.726], [1.068, 9.703, 14.343], [10.322, 5.384, 15.281]]}, "structure_after_r2SCAN": {"cell_angstrom": [10.5, 10.5, 28.0], "elements": "Si O Si Si Si O O O O Si O O Si O O O O O Si O O Si O O Si Si O Si O Si O O O O Si O O Si O Si O O O Si Si O Si Si Si O Si O O O Si O O O O O O O O Si O O O O O Si O O Hf O Hf O O O O O O Hf O O O Hf Hf O Hf O O Hf Hf Hf O O Hf O Hf O O Hf Hf Hf O Hf O O O Hf O O Hf Hf Hf O O O O O O Hf O O Hf O O O O O O O O O O Hf O O Hf Hf O O O O O Li Li O O Sc O Sc O Li O Li Li Li", "tags": "00001001110001000001110011011001110110111000011011000011100110111100100022121212221221212222211121112112212222112212212112211122222111111211111111111111111111", "positions_angstrom": [[8.664, 9.329, 6.464], [10.185, 8.838, 6.403], [7.684, 6.596, 6.317], [7.259, 2.282, 8.743], [7.861, 8.787, 11.824], [2.057, 10.131, 6.385], [5.978, 1.662, 7.95], [2.547, 5.408, 11.382], [4.004, 7.225, 12.545], [2.838, 2.388, 9.293], [9.453, 3.037, 5.471], [3.985, 9.291, 7.861], [4.941, 5.082, 6.491], [10.095, 10.279, 9.649], [10.035, 4.465, 7.72], [1.264, 8.725, 8.449], [8.048, 9.364, 7.984], [1.68, 3.224, 8.517], [7.469, 8.053, 8.784], [3.782, 10.513, 12.419], [3.602, 7.411, 9.895], [2.438, 0.485, 11.631], [6.226, 5.941, 5.974], [8.746, 0.332, 5.854], [5.262, 4.418, 9.451], [3.841, 6.411, 11.192], [8.416, 2.32, 7.628], [9.135, 0.707, 10.539], [4.164, 3.245, 9.508], [5.539, 1.998, 6.404], [4.389, 0.881, 6.133], [0.108, 5.956, 12.502], [0.2, 7.951, 10.801], [7.805, 1.273, 9.86], [3.386, 0.126, 7.175], [2.516, 1.863, 10.794], [0.362, 4.868, 10.134], [2.026, 5.938, 6.338], [8.593, 10.295, 11.802], [5.305, 10.207, 11.765], [6.742, 3.701, 9.375], [6.88, 1.986, 5.481], [7.811, 8.13, 5.716], [4.512, 8.522, 9.162], [0.859, 4.606, 8.634], [10.003, 1.949, 11.085], [0.232, 2.138, 12.538], [1.22, 8.806, 6.828], [1.016, 4.971, 11.6], [5.078, 5.415, 10.72], [9.922, 4.499, 6.091], [8.8, 5.603, 5.695], [1.813, 5.718, 7.939], [5.887, 7.891, 8.643], [10.443, 7.58, 12.382], [0.996, 3.581, 12.457], [6.344, 9.012, 12.348], [4.932, 5.23, 8.094], [3.539, 5.602, 5.872], [2.006, 9.791, 10.668], [1.244, 0.83, 12.709], [0.9, 5.006, 5.574], [4.944, 9.708, 10.255], [0.751, 9.16, 9.889], [7.877, 8.173, 10.326], [8.868, 7.898, 12.708], [4.967, 3.49, 6.18], [1.839, 7.519, 6.085], [0.984, 8.26, 13.366], [8.409, 1.913, 6.057], [7.998, 6.759, 7.932], [3.024, 1.074, 8.418], [6.312, 5.969, 20.709], [7.424, 4.219, 20.418], [4.673, 0.555, 18.15], [10.145, 0.717, 20.221], [9.563, 2.058, 13.621], [7.755, 2.47, 22.232], [0.903, 5.913, 18.576], [4.946, 2.467, 22.184], [10.144, 4.212, 20.216], [3.648, 0.716, 21.807], [2.727, 9.623, 14.893], [2.176, 0.716, 20.415], [7.426, 0.721, 20.419], [2.215, 9.451, 16.804], [1.061, 2.466, 20.698], [3.634, 6.106, 18.314], [1.062, 9.466, 20.7], [2.504, 9.467, 22.23], [2.503, 2.469, 22.224], [8.9, 4.216, 21.805], [1.062, 5.965, 20.699], [10.018, 4.191, 17.98], [10.024, 2.414, 16.644], [8.026, 10.271, 14.896], [6.313, 9.471, 20.707], [9.02, 9.194, 17.576], [10.227, 7.702, 18.14], [6.126, 5.969, 18.557], [4.896, 0.719, 20.224], [4.914, 7.683, 17.964], [2.234, 5.924, 16.809], [8.9, 0.719, 21.807], [7.757, 5.968, 22.234], [1.675, 2.487, 16.466], [10.198, 2.467, 22.177], [4.947, 5.968, 22.183], [2.174, 7.716, 20.416], [6.31, 2.47, 20.708], [5.766, 0.632, 16.458], [2.295, 5.861, 14.754], [3.649, 7.716, 21.808], [3.646, 4.216, 21.807], [10.044, 0.703, 17.985], [10.143, 7.715, 20.217], [4.946, 9.466, 22.18], [1.02, 7.698, 16.602], [2.503, 5.966, 22.229], [0.637, 10.77, 16.275], [5.621, 2.463, 18.459], [8.902, 7.717, 21.808], [7.756, 9.473, 22.234], [0.748, 2.455, 18.63], [4.725, 4.393, 18.147], [2.302, 2.41, 14.682], [4.895, 7.717, 20.224], [10.198, 5.965, 22.174], [4.895, 4.217, 20.225], [2.175, 4.218, 20.412], [10.198, 9.462, 22.176], [6.534, 7.72, 16.558], [0.866, 9.528, 18.585], [6.124, 9.484, 18.522], [2.982, 1.017, 17.202], [7.313, 9.675, 16.66], [0.691, 4.564, 16.383], [7.424, 7.72, 20.424], [6.918, 2.477, 16.708], [7.407, 5.758, 16.626], [8.088, 0.996, 17.558], [7.235, 2.536, 14.784], [8.082, 3.882, 17.588], [3.607, 7.604, 16.301], [3.639, 9.288, 18.25], [9.656, 1.156, 15.3], [2.489, 4.117, 14.016], [6.088, 1.032, 12.175], [5.843, 4.341, 16.468], [7.591, 1.098, 13.528], [3.058, 3.918, 17.142], [2.902, 7.666, 14.191], [8.525, 5.442, 15.116], [3.362, 0.838, 14.428], [8.993, 6.193, 17.792], [8.619, 3.734, 14.427], [1.016, 9.963, 14.206], [10.408, 5.693, 14.93]]}, "run_times": ["melt and quench of 2 cells with the learned potential PET-MAD, 64 runs (158 atoms): 2,094 to 6,253 s each on 4 vCPUs (AMD EPYC, Intel Xeon).", "r²SCAN relaxation, 127 runs (158 atoms): 86 to 1,004 s each on 16 vCPUs (AMD EPYC, Intel Xeon).", "HSE06 single point, 4 runs (158 atoms): 359 to 595 s each on 16 vCPUs (AMD EPYC, Intel Xeon)."]}